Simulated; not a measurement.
{"formula": "CaIrCl6", "space_group": "C2/m", "property": "refractive index and optical absorption", "method": {"name": "r²SCAN+rVV10 by independent particles, moved to HSE06's gap, without excitons, local fields, phonons or spin–orbit coupling", "program": "dft", "known_error": "We have no test on magnets, and in our tests on 54 other crystals with direct gaps over 1.2 eV, it missed the refractive index measured below the gap by 3% on average."}, "notes": ["Spin–orbit coupling, which is left out, may change the gap and this spectrum.", "The onsets share the error of HSE06's gap. In our one test on a magnet of a 4d or 5d metal HSE06's gap was about 2 eV wider than the measured one, and in 44 magnetic insulators of 3d metals it missed by 0.7 eV on average.", "The remaining notes are on the crystal's structure and ground state.", "Without a U, the gap in r²SCAN+rVV10 of a compound with moments on an open d shell can be several times too narrow.", "The magnetic orders were compared without spin–orbit coupling, which is strong on Ir, and can change which is lowest.", "r²SCAN+rVV10 can choose the wrong magnetic order, or give one to a crystal that really has none."], "caution": "Some of these results are doubtful; see the notes after them.", "values": {"refractive_index_at_long_wavelengths": 2.05, "electronic_permittivity": 4.2, "refractive_index_at_589_nm": 2.07, "refractive_index_at_589_nm_by_polarisation": {"along b": 1.92, "nearly perpendicular to the ab plane": 2.02, "at 3° from a": 2.27}, "birefringence_at_long_wavelengths": 0.164, "birefringence_at_589_nm": 0.35, "abbe_number": null, "onset_of_direct_absorption_at_1_per_μm_eV": 1.52, "onset_above_band_gap_eV": 0.05, "onset_of_direct_absorption_at_10_per_μm_eV": 1.65, "direct_absorption_at_589_nm_per_μm": 2.6, "efficiency_of_an_ideal_solar_cell_0.5_μm_thick_by_direct_absorption_percent": 28.3}, "structure": {"cell": {"a": 7.726, "b": 9.499, "c": 6.722, "beta": 114.44}, "sites": [["Ca", "2a", 0, 0, 0], ["Ir", "2c", 0, 0, 0.5], ["Cl", "4i", 0.2697, 0, 0.4343], ["Cl", "8j", 0.132, 0.1733, 0.7694]], "relaxed_in": "r²SCAN+rVV10", "starting_structure": "a calculated one from the Alexandria database"}, "ground_state": {"method": "r²SCAN+rVV10", "program": "dft", "energy_above_hull_meV_per_atom": 62, "magnetic_order": "antiferromagnetic", "kind_of_order_is_decided_in_this_method": false}, "notes_on_the_results": {"notes": ["Every transition is moved up by 1.10 eV, which makes the least direct gap 1.52 eV, as in HSE06. The band gap in HSE06 is 1.48 eV, and without phonons nothing is absorbed between the two.", "The transition across r²SCAN+rVV10's least direct gap is forbidden or nearly so: its Kane energy 2|p|²/m is under 0.01 eV. No transition at that point up to 3.0 eV higher has a mean Kane energy of 1 eV.", "Some polarisation reaches 1 per μm at 1.52 eV, and at 1.61 eV all of them do, a spread of 0.09 eV. The first polarisation lies perpendicular to the ab plane and the last perpendicular to the bc plane, 65° apart.", "Up to 9 eV, the mean ε₂, smoothed by 0.1 eV, has peaks of 2.6 at 1.7 eV, 2.8 at 2.8 eV, 4.0 at 5.2 eV and 3.6 at 7.0 eV.", "Light of 589 nm lies above the direct gap, so the index there is the real part of a complex one, which we haven't tested and which can change fast with the wavelength. The mean index rises by 0.1748 from 656 to 486 nm, for an Abbe number of 6.2, which doesn't count, since the crystal absorbs at or near those wavelengths.", "Sunlight (AM1.5G) offers 29.9 mA/cm² above the band gap of 1.48 eV, of which a film 500 nm thick on a mirror, with no reflection at its front, absorbs 26.2. With only the radiative loss of a perfect absorber with that gap, a film's efficiency would be 28.3%. That is as uncertain as the absorption near the edge.", "The shift exceeds the gap that it corrects, so the strength of the absorption near the edge is uncertain. Where that absorption is strong, the index is uncertain too, even at long wavelengths. In a magnet one shift for all transitions is crude, and those within an ion's own shell, which colour many such crystals, are missing. Local fields would lower the index and the absorption most for light polarised perpendicular to its chains. If p, d or f levels of Ir form a band edge, spin–orbit coupling mixes them, which can brighten a weak or forbidden transition, though not one that parity forbids, and can shrink the spread between polarisations.", "The remaining notes are on the crystal's structure and ground state.", "The magnetic order is undecided, since the lowest states are too close to rank with confidence.", "The gap depends on the order: in r²SCAN+rVV10 and on the same k-points, another state, with a net moment of 1.0 μB per formula unit, has a gap that is 0.16 eV narrower."]}, "run_times": {"this_property": ["HSE06 single point with band energies (16 atoms, 18 k-points, bands at 6 k-points, spin-polarised): 1.7 min on 16 vCPUs (Intel Xeon).", "r²SCAN+rVV10 single point with independent-particle optics (16 atoms, 96 k-points, 48-point k-mesh for the optics, 169 bands, k·p interpolation between the k-points, spin-polarised): 97 s on 16 vCPUs (Intel Xeon).", "r²SCAN+rVV10 single point with independent-particle optics (16 atoms, 96 k-points, 1 k-point for the optics, 41 empty bands, spin-polarised): 45 s on 16 vCPUs (Intel Xeon).", "Together these used 66 vCPU-minutes."]}}